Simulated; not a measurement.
{"formula": "C22H30N4O6", "space_group": "P-1", "property": "refractive index and optical absorption", "method": {"name": "r²SCAN+rVV10 by independent particles, moved to HSE06's gap, without excitons, local fields, phonons or spin–orbit coupling", "program": "dft", "known_error": "In our tests on three crystals of molecules or rare-gas atoms the refractive index was 6 to 9% too high, partly because their relaxed cells are denser than the measured ones."}, "notes": ["Local fields, which are strong in a molecule or a molecular ion, would lower the index most along its bonds, and can halve the birefringence, though they hardly changed a carbonate's.", "The onsets rest on HSE06's gap, which is too narrow in such crystals, and leave out excitons, which lower a real edge and so take back much of that error, or reverse it. In our two tests, that gap lay 0.3 and 0.4 eV above the measured edge of absorption.", "Coordinates of k are in the reciprocal axes of the conventional cell.", "The remaining notes are on the crystal's structure and ground state.", "In a crystal of molecules, the gap in r²SCAN+rVV10 was typically 35 to 45% narrower than by G₀W₀ in our tests."], "values": {"refractive_index_at_long_wavelengths": 1.84, "electronic_permittivity": 3.46, "refractive_index_at_589_nm": 2.0, "refractive_index_at_589_nm_by_polarisation": {"at 46° from c": 1.55, "nearly perpendicular to the ac plane": 1.85, "at 32° from a": 2.61}, "birefringence_at_long_wavelengths": 0.666, "birefringence_at_589_nm": 1.069, "abbe_number": 3.5, "onset_of_direct_absorption_at_1_per_μm_eV": 2.77, "onset_above_band_gap_eV": 0.06, "onset_of_direct_absorption_at_10_per_μm_eV": 2.77, "direct_absorption_at_589_nm_per_μm": 0, "efficiency_of_an_ideal_solar_cell_0.5_μm_thick_by_direct_absorption_percent": 6.4}, "structure": {"cell": {"a": 5.877, "b": 7.158, "c": 13.102, "alpha": 95.82, "beta": 103.82, "gamma": 96.39}, "sites": [["C", "2i", 0.0206, 0.3371, 0.2793], ["C", "2i", 0.0012, 0.2861, 0.6553], ["C", "2i", 0.15, 0.6709, 0.2827], ["C", "2i", 0.1315, 0.6192, 0.6578], ["C", "2i", 0.1626, 0.4805, 0.25], ["C", "2i", 0.1466, 0.426, 0.6231], ["C", "2i", 0.2284, 0.7346, 0.005], ["C", "2i", 0.3024, 0.3792, 0.5569], ["C", "2i", 0.3247, 0.1796, 0.5192], ["C", "2i", 0.3444, 0.2601, 0.9094], ["C", "2i", 0.4476, -0.0009, 0.1333], ["H", "2i", 0.031, 0.1895, 0.2549], ["H", "2i", 0.0078, 0.1381, 0.6309], ["H", "2i", 0.0979, 0.8318, 0.9905], ["H", "2i", 0.1607, 0.6141, 0.0394], ["H", "2i", 0.2608, 0.7816, 0.2595], ["H", "2i", 0.2705, 0.1554, 0.4326], ["H", "2i", 0.1897, 0.1598, 0.8667], ["H", "2i", 0.2653, 0.682, 0.9303], ["H", "2i", 0.2228, 0.0736, 0.5502], ["H", "2i", 0.3041, 0.3015, 0.173], ["H", "2i", 0.3208, 0.3101, 0.9872], ["H", "2i", 0.3568, 0.6989, 0.5847], ["H", "2i", 0.3617, 0.3796, 0.8649], ["H", "2i", 0.379, 0.9402, 0.8143], ["H", "2i", 0.5106, 0.1595, 0.5425], ["O", "2i", 0.2707, 0.0815, 0.129], ["O", "2i", 0.2603, 0.7632, 0.6311], ["O", "2i", 0.3128, 0.4421, 0.1906], ["N", "2i", 0.4453, 0.8334, 0.0771], ["N", "2i", 0.4271, 0.5222, 0.5311]], "relaxed_in": "r²SCAN+rVV10", "starting_structure": "a measured one from the Crystallography Open Database"}, "ground_state": {"method": "r²SCAN+rVV10", "program": "dft", "energy_above_hull_meV_per_atom": 173, "magnetic_order": "none"}, "notes_on_the_results": {"notes": ["Every transition is moved up by 0.60 eV, which makes the least direct gap 2.77 eV, as in HSE06. The band gap in HSE06 is 2.70 eV, and without phonons nothing is absorbed between the two.", "The transition across r²SCAN+rVV10's least direct gap, at the zone-boundary point k = (0, 0, 0.5), is allowed: its Kane energy 2|p|²/m is 2.27 eV, as a mean over polarisations.", "Some polarisation reaches 1 per μm at 2.77 eV, but from 3.38 to 3.68 eV none does, and only at 5.17 eV do they all. The first polarisation lies at 26° from a and the last at 44° from c, 86° apart. In between, the strongest absorption falls back to 0.00 per μm, at 3.45 eV.", "Up to 10 eV, the mean ε₂, smoothed by 0.1 eV, has 7 peaks, of which the lowest in energy and the most prominent are 4.7 at 2.9 eV, 1.0 at 4.0 eV, 3.2 at 5.6 eV and 1.2 at 7.9 eV.", "The mean indices, the absorption, its onsets and the efficiency are from n and k averaged over the three principal polarisations, whose permittivities are the eigenvalues of the complex tensor. The electronic permittivity is the mean of those eigenvalues in the static limit, and so needn't be the mean index squared.", "Sunlight (AM1.5G) offers 4.0 mA/cm² above the band gap of 2.70 eV, of which a film 500 nm thick on a mirror, with no reflection at its front, absorbs 2.9 by direct transitions. With only the radiative loss of a perfect absorber with that gap, a film's efficiency would be 6.4%.", "At photon energies where a polarisation has a negative ε₁ and an ε₂ under 0.05, it reflects light and hardly absorbs it, so its k counts as zero in the absorption, the onsets and the efficiency. That holds for a uniform film, and for these smeared lines, which have no far tails. Lines with tails could absorb much of that light, and so could a film of very fine grains, unless all three ε₁ are negative. Counting that k would raise the efficiency from 6.4 to 7.4%.", "The remaining notes are on the crystal's structure and ground state.", "Its volume ends 9% smaller than in the measured structure from which it began. The calculation leaves out thermal and zero-point expansion."]}, "run_times": {"this_property": ["HSE06 single point with band energies (62 atoms, 24 k-points, bands at 4 k-points): 29 s on 32 vCPUs (AMD EPYC).", "r²SCAN+rVV10 single point with independent-particle optics (62 atoms, 40 k-points, 20-point k-mesh for the optics, 224 bands, k·p interpolation between the k-points): 38 s on 16 vCPUs (AMD EPYC).", "r²SCAN+rVV10 single point with independent-particle optics (62 atoms, 40 k-points, 1 k-point for the optics, 78 empty bands): 30 s on 16 vCPUs (AMD EPYC).", "Together these used 34 vCPU-minutes."]}}